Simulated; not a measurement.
{"formula": "SrCaU2O8", "space_group": "R-3m", "property": "electric field gradients and quadrupole couplings", "method": {"name": "r²SCAN", "program": "dft", "known_error": "In our tests on 74 crystals, 83 quadrupole couplings of various elements lay typically 10% from the measured ones, and within 25% four times in five, though small ones can be far off."}, "notes": ["The gradients are for atoms at rest. Vzz is the tensor's principal value of largest size. A coupling is the size of eQVzz/h, for the isotope's tabulated quadrupole moment Q (Stone, IAEA, INDC(NDS)-0833, 2021). A site's number counts its element's sites in the structure's order. The gradients are calculated with harder PAW data than usual, which can change the gradients at elements other than U by about a tenth.", "Spin–orbit coupling is left out, which can move the gradients at and beside U. In our tests it moved some heavy elements' by next to nothing, and Bi's in Bi₂Se₃ by over half.", "The remaining notes are on the crystal's structure and ground state.", "Where empty 5f levels set the gap, that in r²SCAN can be far narrower than a hybrid functional's, and we haven't tested it against measurement.", "With spin–orbit coupling a gap in r²SCAN is usually too narrow, so it needn't be nearer the real one than the gap without."], "values": {"sites": {"Sr": {"Vzz_1e21_V_per_m2": -2.17, "asymmetry": 0.0, "isotope": "87Sr", "quadrupole_coupling_size_MHz": 16.0, "highest_NQR_line_MHz": 2.66}, "Ca": {"Vzz_1e21_V_per_m2": -1.41, "asymmetry": 0.0, "isotope": "43Ca", "quadrupole_coupling_size_MHz": 1.4, "highest_NQR_line_MHz": 0.299}, "U": {"Vzz_1e21_V_per_m2": 22.5, "asymmetry": 0.0, "Vzz_axis": "along c (towards a neighbouring O)"}, "O1": {"Vzz_1e21_V_per_m2": -2.31, "asymmetry": 0.0, "isotope": "17O", "quadrupole_coupling_size_MHz": 1.43, "highest_NQR_line_MHz": 0.43}, "O2": {"Vzz_1e21_V_per_m2": 2.16, "asymmetry": 0.0, "isotope": "17O", "quadrupole_coupling_size_MHz": 1.34, "highest_NQR_line_MHz": 0.401}, "O3": {"Vzz_1e21_V_per_m2": 2.44, "asymmetry": 0.0, "isotope": "17O", "quadrupole_coupling_size_MHz": 1.51, "highest_NQR_line_MHz": 0.454}, "O4": {"Vzz_1e21_V_per_m2": -2.33, "asymmetry": 0.0, "isotope": "17O", "quadrupole_coupling_size_MHz": 1.44, "highest_NQR_line_MHz": 0.432}}}, "structure": {"cell": {"a": 3.898, "c": 36.173}, "sites": [["Sr", "3a", 0, 0, 0], ["Ca", "3b", 0, 0, 0.5], ["U", "6c", 0, 0, 0.2474], ["O", "6c", 0, 0, 0.0721], ["O", "6c", 0, 0, 0.1932], ["O", "6c", 0, 0, 0.302], ["O", "6c", 0, 0, 0.4335]], "relaxed_in": "r²SCAN", "starting_structure": "a calculated one from the Materials Project"}, "ground_state": {"method": "r²SCAN", "program": "dft", "energy_above_hull_meV_per_atom": 1, "magnetic_order": "none"}, "run_times": {"this_property": ["r²SCAN single point with electric field gradients (12 atoms, 256 k-points, 800 eV cutoff): 69 s on 4 vCPUs (Intel Xeon)."]}}